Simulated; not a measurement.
{"formula": "Ta2O5", "space_group": "C2/m", "property": "shifts of the vibrations at Γ with pressure", "method": {"name": "harmonic modes at Γ, from force constants by perturbation theory in r²SCAN, in cells with 2% less and more volume, with the shape and atoms relaxed", "program": "The DFT code, with our own scripts for the modes and their slopes", "known_error": "In our tests on 14 insulators without moments, half of 62 measured slopes, all under 10 cm⁻¹ per GPa, were met within 0.4, and nine in ten within 1.1."}, "notes": ["A Grüneisen parameter is −d ln ν/d ln V, and a slope is that times the frequency over the bulk modulus, both at zero pressure and 0 K.", "In our tests, two codes' Grüneisen parameters differed by up to 0.15 for lines above 170 cm⁻¹, and mostly by up to 0.4 for those from 90 to 150, and none under 90 was compared. For a line near 90 cm⁻¹ that pressure softens fast, they were −5.9 and −4.4.", "Polar modes are taken at their transverse frequencies.", "The cell's angles change too, so the axes' changes needn't add up to the volume's.", "The values leave out spin–orbit coupling.", "The remaining notes are on the crystal's structure and ground state.", "The gap in r²SCAN is typically 20 to 30% too narrow, by our tests."], "caution": "Some of these results are doubtful; see the notes after them.", "structure": {"cell": {"a": 12.996, "b": 3.836, "c": 3.879, "beta": 90.36}, "sites": [["Ta", "4i", 0.1459, 0, 0.0296], ["O", "2a", 0, 0, 0], ["O", "4i", 0.1491, 0, 0.5081], ["O", "4i", 0.3148, 0, 0.9983]], "relaxed_in": "r²SCAN", "starting_structure": "a calculated one from the Open Quantum Materials Database"}, "values": {"highest_mode_slope_cm-1_per_GPa": 6.9, "highest_mode_gruneisen_parameter": 1.72, "least_gruneisen_parameter_of_modes_from_50_cm-1": null, "modes": [{"frequency_cm-1": 63, "symmetry": "Ag", "allowed_in": "Raman", "gruneisen_parameter": -10.3, "slope_cm-1_per_GPa": -3.0, "kinetic_energy_and_motion": "Ta 97%"}, {"frequency_cm-1": 108, "symmetry": "Bg", "allowed_in": "Raman", "gruneisen_parameter": 1.0, "slope_cm-1_per_GPa": 0.5, "kinetic_energy_and_motion": "Ta 98%"}, {"frequency_cm-1": 112, "symmetry": "Au", "allowed_in": "infrared", "gruneisen_parameter": -13.0, "slope_cm-1_per_GPa": -6.8, "kinetic_energy_and_motion": "O 97%"}, {"frequency_cm-1": 184, "symmetry": "Bu", "allowed_in": "infrared", "gruneisen_parameter": -4.13, "slope_cm-1_per_GPa": -3.5, "kinetic_energy_and_motion": "O 86%"}, {"frequency_cm-1": 191, "symmetry": "Bg", "allowed_in": "Raman", "gruneisen_parameter": -4.68, "slope_cm-1_per_GPa": -4.2, "kinetic_energy_and_motion": "O 99%"}, {"frequency_cm-1": 216, "symmetry": "Au", "allowed_in": "infrared", "gruneisen_parameter": -2.8, "slope_cm-1_per_GPa": -2.8, "kinetic_energy_and_motion": "O 87%"}, {"frequency_cm-1": 217, "symmetry": "Bu", "allowed_in": "infrared", "gruneisen_parameter": -7.32, "slope_cm-1_per_GPa": -7.4, "kinetic_energy_and_motion": "O 84%, Ta 16%"}, {"frequency_cm-1": 221, "symmetry": "Ag", "allowed_in": "Raman", "gruneisen_parameter": -0.1, "slope_cm-1_per_GPa": -0.1, "kinetic_energy_and_motion": "O 58%, Ta 42%"}, {"frequency_cm-1": 275, "symmetry": "Ag", "allowed_in": "Raman", "gruneisen_parameter": -0.99, "slope_cm-1_per_GPa": -1.3, "kinetic_energy_and_motion": "O 72%, Ta 28%"}, {"frequency_cm-1": 288, "symmetry": "Ag", "allowed_in": "Raman", "gruneisen_parameter": -1.47, "slope_cm-1_per_GPa": -2.0, "kinetic_energy_and_motion": "O 73%, Ta 27%"}, {"frequency_cm-1": 322, "symmetry": "Bu", "allowed_in": "infrared", "gruneisen_parameter": -0.64, "slope_cm-1_per_GPa": -1.0, "kinetic_energy_and_motion": "O 100%"}, {"frequency_cm-1": 372, "symmetry": "Bu", "allowed_in": "infrared", "gruneisen_parameter": 1.55, "slope_cm-1_per_GPa": 2.7, "kinetic_energy_and_motion": "O 96%; stretches Ta–O"}, {"frequency_cm-1": 499, "symmetry": "Ag", "allowed_in": "Raman", "gruneisen_parameter": 1.09, "slope_cm-1_per_GPa": 2.5, "kinetic_energy_and_motion": "O 95%; stretches Ta–O"}, {"frequency_cm-1": 527, "symmetry": "Au", "allowed_in": "infrared", "gruneisen_parameter": 3.05, "slope_cm-1_per_GPa": 7.5, "kinetic_energy_and_motion": "O 97%; stretches Ta–O"}, {"frequency_cm-1": 570, "symmetry": "Ag", "allowed_in": "Raman", "gruneisen_parameter": null, "slope_cm-1_per_GPa": null, "kinetic_energy_and_motion": "O 98%; stretches Ta–O"}, {"frequency_cm-1": 594, "symmetry": "Bu", "allowed_in": "infrared", "gruneisen_parameter": null, "slope_cm-1_per_GPa": null, "kinetic_energy_and_motion": "O 99%; stretches Ta–O"}, {"frequency_cm-1": 679, "symmetry": "Bg", "allowed_in": "Raman", "gruneisen_parameter": 1.98, "slope_cm-1_per_GPa": 6.3, "kinetic_energy_and_motion": "O 99%; stretches Ta–O"}, {"frequency_cm-1": 861, "symmetry": "Bu", "allowed_in": "infrared", "gruneisen_parameter": 1.72, "slope_cm-1_per_GPa": 6.9, "kinetic_energy_and_motion": "O 99%; stretches Ta–O"}], "bulk_modulus_GPa": 214, "percent_change_of_axes_for_1_percent_of_volume": {"a": 0.27, "b": 0.33, "c": 0.4}}, "ground_state": {"method": "r²SCAN", "program": "dft", "energy_above_hull_meV_per_atom": 14, "magnetic_order": "none"}, "notes_on_the_results": {"notes": ["The lines at 570 and 594 cm⁻¹ move too unevenly on the two sides to have a single slope. Squeezing and stretching give Grüneisen parameters of 0.24 and −0.36 at 570 cm⁻¹; 0.58 and 0.13 at 594 cm⁻¹. Any other figure for such a line is the mean of the two sides', and counts as no value.", "A separate calculation of its harmonic spectrum, by frozen waves, found no imaginary mode at its own wavevectors.", "The remaining notes are on the crystal's structure and ground state.", "The crystal lies 14 meV per atom above another structure of this formula, one built by analogy with a form of Nb₂O₅, in space group C2/c."]}, "run_times": {"this_property": ["r²SCAN relaxation in a fixed cell, 9 runs (7 atoms, 400 k-points): from 7 s (3 steps) to 11 s (5 steps) on 16 vCPUs (AMD EPYC), summing to 82 s.", "r²SCAN DFPT Γ-point phonons with their ground state, 3 runs (7 atoms, 100 k-points): 10 to 11 s each on 16 vCPUs (AMD EPYC), summing to 32 s.", "Together these used 30 vCPU-minutes."]}}